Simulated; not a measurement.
{"formula": "LiMg2MnO4", "space_group": "I-4m2", "property": "relaxed structure and formation energy", "method": {"name": "r²SCAN+U (U = 1.7 eV on Mn)", "program": "dft", "known_error": "On oxides and halides with a U in our tests, it missed measured formation enthalpies by 0.03 eV per atom and volumes by 1% on average. Its competing phases and elements may have used any of our builds. Put on one zero, their energies agreed within 0.13 meV per atom in nine of ten, but about one magnetic run in fifty ended in another state."}, "notes": ["A learned potential took the relaxation's first steps, and DFT finished it. No distortion of lower symmetry was looked for, except any that an order of spins or orbitals brings, so the crystal may be unstable against one.", "The hull is built from a list of measured and predicted phases of these elements, in the same method. Most of those were relaxed by a learned potential and then loosely by DFT, which in a few left the potential's cell as it was.", "The energies of the metals with a U, and of O₂, F₂ and Cl₂, each have a shift that is fitted to measured formation enthalpies.", "The states at the Fermi level are averaged over about 0.1 eV.", "A label such as Mg1 counts that element's sites, in the structure's order.", "The formation energy is relative to bcc Li, hcp Mg, Mn's fitted energy and O₂'s fitted energy.", "r²SCAN+U can choose the wrong magnetic order, or give one to a crystal that really has none."], "caution": "Some of these results are doubtful; see the notes after them.", "values": {"formation_energy_eV_per_atom": -2.575, "energy_above_hull_meV_per_atom": 44, "band_gap_eV": 0.0, "states_at_fermi_level_per_eV_per_atom": 0.06, "unenhanced_sommerfeld_coefficient_mJ_per_K2_per_mol_of_atoms": 0.15, "density_g_per_cm3": 4.02, "volume_Å3_per_atom": 9.01, "magnetic_order": "ferromagnetic", "kind_of_order_is_decided_in_this_method": false, "net_moment_μB_per_formula_unit": 4.0, "dimensions_of_bonding": 3, "is_polar": false, "nearest_neighbours_Å": {"Mn–O": 1.94, "Mg–O": 2.01, "Li–O": 2.07}, "neighbours": {"Li": "6 O (2 at 2.07 and 4 at 2.10 Å) [LiO₆ octahedron]", "Mg1": "6 O (2 at 2.01 and 4 at 2.10 Å) [MgO₆ octahedron]", "Mg2": "6 O (4 at 2.10 and 2 at 2.13 Å) [MgO₆ octahedron]", "Mn": "6 O (2 at 1.94 and 4 at 2.10 Å) [MnO₆ octahedron]", "O1": "3 Mg (1 at 2.01 and 2 at 2.10 Å), 1 Li at 2.07 Å and 2 Mn at 2.10 Å", "O2": "1 Mn at 1.94 Å, 2 Li at 2.10 Å and 3 Mg (2 at 2.10 and 1 at 2.13 Å)"}, "shortest_distances_of_other_pairs_Å": {"Li–Mg": 2.93, "Li–Mn": 2.93, "Mg–Mg": 2.93, "Mg–Mn": 2.93}, "lowest_mixture_of_other_formulas": [{"formula": "MgO", "space_group": "Fm-3m", "share_of_atoms": 0.5, "formation_energy_eV_per_atom": -3.047, "structure_is_from": "the Materials Project"}, {"formula": "LiMnO2", "space_group": "P2_1/c", "share_of_atoms": 0.5, "formation_energy_eV_per_atom": -2.177, "structure_is_by_analogy": true}], "energy_above_that_mixture_meV_per_atom": 37}, "structure": {"cell": {"a": 4.204, "c": 8.155}, "sites": [["Li", "2a", 0, 0, 0], ["Mg", "2b", 0, 0, 0.5], ["Mg", "2c", 0, 0.5, 0.25], ["Mn", "2d", 0, 0.5, 0.75], ["O", "4e", 0, 0, 0.2536], ["O", "4f", 0, 0.5, 0.5116]], "relaxed_in": "r²SCAN+U (U = 1.7 eV on Mn)", "before_relaxation": {"source": "a calculated one from the Alexandria database", "space_group": "I-4m2", "cell": {"a": 4.257, "c": 8.285}, "sites": [["Li", "2a", 0, 0, 0], ["Mg", "2b", 0, 0, 0.5], ["Mg", "2c", 0, 0.5, 0.25], ["Mn", "2d", 0, 0.5, 0.75], ["O", "4e", 0, 0, 0.2542], ["O", "4f", 0, 0.5, 0.511]]}}, "notes_on_the_results": {"notes": ["Through its 6 O, Li shares edges with 8 Mg and 4 Mn, and corners with 4 Li (Li–O–Li 175°) and 2 Mg. Through its 6 O, Mg1 shares edges with 4 Li, 4 Mg and 4 Mn, and corners with 2 Li and 4 Mg (Mg–O–Mg 175°). Through its 6 O, Mg2 shares edges with 4 Li, 4 Mg and 4 Mn, and corners with 4 Mg (Mg–O–Mg 178°) and 2 Mn. Through its 6 O, Mn shares edges with 4 Li and 8 Mg, and corners with 2 Mg and 4 Mn (Mn–O–Mn 178°).", "The crystal lies 44 meV per atom above another structure of this formula, one from our own calculations in space group Cmce. That structure has a formation energy of −2.618 eV per atom and 9.1 Å³ per atom, and is listed with 16 atoms in its primitive cell. On its own mesh of k-points, that structure's gap is 1.7 eV in r²SCAN+U (a full calculation may find another magnetic order, and a gap that differs by about 1 eV).", "The LiMnO₂ in the mixture lies 10 meV per atom below a measured form, which is in space group Pmmn (COD 4001898).", "The magnetic order is undecided, since the lowest states are too close to rank with confidence.", "The Mn ions lie on a symmetry axis and, by a rough count from the net moment, may have their d level partly filled, and no run started from a Jahn–Teller distortion that alternates from ion to ion. So r²SCAN+U could have missed a gap that needs such a distortion, or an order of the orbitals or charges.", "Occupations of the d shells' natural orbitals, out of 1 for each spin, with U = 1.7 eV on Mn: Mn, majority 1.00 × 3, 0.90, 0.61 and minority 0.22, 0.14, 0.09 × 2, 0.05.", "The electrons with a U may settle in several states, and this is the lowest that a search found in this cell.", "Its electrons could fill whole bands, but these overlap the next by at least 1.64 eV.", "The crystal comes out as a metal with its U, which suits insulators: a U favours moments, and an order of charges or orbitals that would open a gap can be missed."]}, "run_times": {"relaxation_and_ground_state": ["The learned potential PET-OMat, first guess at the structure, which DFT may not use (8 atoms): 7 s on 4 vCPUs (AMD EPYC).", "r²SCAN+U single point, 11 runs (spin-polarised): from 7 s (8 atoms, 75 k-points, light settings) to 41 s (8 atoms, 1,152 k-points) on 4 vCPUs (Intel Xeon), summing to 3.1 min.", "r²SCAN+U single point, 3 runs (spin-polarised): from 6 s (16 atoms, 256 k-points, light settings) to 15 s (16 atoms, 576 k-points) on 16 vCPUs, summing to 34 s.", "r²SCAN+U search for the lowest filling of the orbitals, 2 runs (8 atoms, 32 k-points, spin-polarised, light settings): 7 to 8 s each on 4 vCPUs (Intel Xeon).", "r²SCAN+U relaxation, 3 runs (spin-polarised): from 9 s (16 atoms, 576 k-points, 4 steps) to 31 s (8 atoms, 1,152 k-points, 4 steps) on 16 vCPUs, summing to 65 s.", "r²SCAN+U single point with band energies (8 atoms, 1,152 k-points, bands at 278 k-points, spin-polarised): 8 s on 16 vCPUs (AMD EPYC).", "r²SCAN+U single point with band energies (8 atoms, 1,152 k-points, bands at 32 k-points, spin-polarised): 35 s on 4 vCPUs (Intel Xeon).", "Together these used 45 vCPU-minutes."]}}